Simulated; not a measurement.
{"formula": "SrFe4Sn6", "space_group": "Fmm2", "property": "plasma frequency and Fermi velocity", "method": {"name": "r²SCAN", "program": "The DFT code and BoltzTraP2 26.3.1", "known_error": "In our tests on 28 metals, its plasma frequencies missed the measured ones by 13% in the median and were mostly too high, most of all in the magnets Fe and FeSn, at 1.7 and 2.6 times the measured."}, "notes": ["BoltzTraP2 interpolated the bands from 2744 irreducible k-points. The sums over the Fermi surface are at 300 K, without spin–orbit coupling. The plasma frequency is Drude's, unscreened. All electrons are taken to have one mean free path λ, which isn't calculated. Correlations that make electrons heavier are left out.", "These are the figures of the magnetic order that is given, and can change much with that order.", "The remaining notes are on the crystal's structure and ground state.", "r²SCAN puts the magnetic metals Cr, Fe and Co too low in energy beside many of their compounds, so one that has been made can seem unstable, most of all where that element is among its competing phases. r²SCAN puts grey tin, the reference for Sn, about 0.1 eV per atom too far below white tin, the metal (against the real difference in Mehl et al., arXiv:2010.07168). So a metal's formation energy can be about 0.1 eV too high for each Sn atom, as our fit to measured intermetallics also finds, with a wide scatter. That changes its energy above the hull only where elemental Sn is a competing phase.", "r²SCAN can give a metal moments that are too large, or that the real one lacks, and can choose the wrong order."], "structure": {"cell": {"a": 9.592, "b": 10.329, "c": 9.53}, "sites": [["Sr", "4a", 0, 0, 0], ["Fe", "8c", 0, 0.149, 0.4456], ["Fe", "8d", 0.1297, 0, 0.5941], ["Sn", "8b", 0.25, 0.25, 0.0085], ["Sn", "8c", 0, 0.2099, 0.7232], ["Sn", "8d", 0.1882, 0, 0.304]], "relaxed_in": "r²SCAN", "starting_structure": "a calculated one from the Alexandria database"}, "values": {"plasma_frequency_eV": 3.25, "rms_fermi_velocity_1e5_m_per_s": 4.74, "resistivity_times_mean_free_path_1e-16_ohm_m2": 25.2, "lowest_plasma_frequency_eV": 2.99, "highest_plasma_frequency_eV": 3.43, "resistivity_times_mean_free_path_along_best_axis_1e-16_ohm_m2": 23.3, "resistivity_times_mean_free_path_along_worst_axis_1e-16_ohm_m2": 28.6, "spin_polarisation_of_current_percent": 66}, "ground_state": {"method": "r²SCAN", "program": "dft", "energy_above_hull_meV_per_atom": 159, "magnetic_order": "ferromagnetic"}, "notes_on_the_results": {"notes": ["The plasma frequency is 3.43 eV along b, 3.33 along a and 2.99 along c, with a root mean square of 3.25.", "The resistivity times λ is 23.3 × 10⁻¹⁶ Ω m² along b, 24.2 along a and 28.6 along c, with a harmonic mean of 25.2.", "The mean plasma frequency is 2.97 eV for the majority spin and 1.34 eV for the minority spin, which add in squares. In these sums the two spins have 0.19 and 0.20 states per eV and atom, with root-mean-square velocities of 6.20 and 2.72 × 10⁵ m/s. With one relaxation time, the current's spin polarisation is 66%, in favour of the majority spin.", "The remaining notes are on the crystal's structure and ground state.", "The crystal's relaxation began in space group Cm with 11 atoms in the primitive cell, and ended within 0.03 Å of the higher symmetry of space group Fmm2."]}, "run_times": {"this_property": ["r²SCAN single point with band energies, 14 runs (11 atoms, 432 k-points, spin-polarised): from 32 s (bands at 64 k-points) to 5.2 min (bands at 500 k-points) on 16 vCPUs, summing to 35 min.", "BoltzTraP2, band interpolation and Boltzmann transport, 5 runs (11 atoms): from 6 s (12 bands, 64 irreducible k-points) to 54 s (13 bands, 2,744 irreducible k-points) on 4 vCPUs, summing to 99 s.", "Together these used 9.4 vCPU-hours."]}}